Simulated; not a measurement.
{"formula": "LaAsTe", "space_group": "Pnma", "property": "shifts of the vibrations at Γ with pressure", "method": {"name": "harmonic modes at Γ, from force constants by displacements in r²SCAN+rVV10, in cells with 1% less and more volume, with the shape and atoms relaxed", "program": "The DFT code, with our own scripts for the modes and their slopes", "known_error": "In our tests on 14 insulators without moments, half of 62 measured slopes, all under 10 cm⁻¹ per GPa, were met within 0.4, and nine in ten within 1.1."}, "notes": ["A Grüneisen parameter is −d ln ν/d ln V, and a slope is that times the frequency over the bulk modulus, both at zero pressure and 0 K.", "In our tests, two codes' Grüneisen parameters differed by up to 0.15 for lines above 170 cm⁻¹, and mostly by up to 0.4 for those from 90 to 150, and none under 90 was compared. For a line near 90 cm⁻¹ that pressure softens fast, they were −5.9 and −4.4.", "Polar modes are taken at their transverse frequencies.", "The values leave out spin–orbit coupling."], "caution": "The crystal's structure or ground state is in some doubt; see the notes after the results.", "values": {"highest_mode_slope_cm-1_per_GPa": 2.4, "highest_mode_gruneisen_parameter": 0.71, "least_gruneisen_parameter_of_modes_from_50_cm-1": 0.4, "modes": [{"frequency_cm-1": 59, "symmetry": "B1g", "allowed_in": "Raman", "gruneisen_parameter": 1.2, "slope_cm-1_per_GPa": 1.1, "kinetic_energy_and_motion": "La 53%, Te 47%"}, {"frequency_cm-1": 59, "symmetry": "Ag", "allowed_in": "Raman", "gruneisen_parameter": 0.4, "slope_cm-1_per_GPa": 0.3, "kinetic_energy_and_motion": "La 52%, Te 46%"}, {"frequency_cm-1": 62, "symmetry": "B3u", "allowed_in": "infrared", "gruneisen_parameter": 1.2, "slope_cm-1_per_GPa": 1.1, "kinetic_energy_and_motion": "As 52%, La 26%, Te 22%"}, {"frequency_cm-1": 68, "symmetry": "B1u", "allowed_in": "infrared", "gruneisen_parameter": 1.7, "slope_cm-1_per_GPa": 1.8, "kinetic_energy_and_motion": "As 53%, Te 25%, La 22%"}, {"frequency_cm-1": 74, "symmetry": "Au", "allowed_in": "neither Raman nor infrared", "gruneisen_parameter": 1.4, "slope_cm-1_per_GPa": 1.6, "kinetic_energy_and_motion": "As 79%, La 20%"}, {"frequency_cm-1": 80, "symmetry": "Ag", "allowed_in": "Raman", "gruneisen_parameter": 1.4, "slope_cm-1_per_GPa": 1.8, "kinetic_energy_and_motion": "Te 68%, La 31%"}, {"frequency_cm-1": 94, "symmetry": "B2u", "allowed_in": "infrared", "gruneisen_parameter": 1.7, "slope_cm-1_per_GPa": 2.5, "kinetic_energy_and_motion": "As 77%, Te 16%"}, {"frequency_cm-1": 94, "symmetry": "B3u", "allowed_in": "infrared", "gruneisen_parameter": 2.8, "slope_cm-1_per_GPa": 4.1, "kinetic_energy_and_motion": "Te 48%, As 38%"}, {"frequency_cm-1": 96, "symmetry": "B2g", "allowed_in": "Raman", "gruneisen_parameter": 1.2, "slope_cm-1_per_GPa": 1.8, "kinetic_energy_and_motion": "Te 94%"}, {"frequency_cm-1": 100, "symmetry": "B1u", "allowed_in": "infrared", "gruneisen_parameter": 1.4, "slope_cm-1_per_GPa": 2.3, "kinetic_energy_and_motion": "As 58%, Te 31%"}, {"frequency_cm-1": 100, "symmetry": "B3g", "allowed_in": "Raman", "gruneisen_parameter": 1.9, "slope_cm-1_per_GPa": 2.9, "kinetic_energy_and_motion": "La 93%"}, {"frequency_cm-1": 100, "symmetry": "Au", "allowed_in": "neither Raman nor infrared", "gruneisen_parameter": 1.7, "slope_cm-1_per_GPa": 2.6, "kinetic_energy_and_motion": "Te 82%, La 17%"}, {"frequency_cm-1": 104, "symmetry": "B3u", "allowed_in": "infrared", "gruneisen_parameter": 1.9, "slope_cm-1_per_GPa": 3.1, "kinetic_energy_and_motion": "Te 52%, As 28%, La 20%"}, {"frequency_cm-1": 110, "symmetry": "B2g", "allowed_in": "Raman", "gruneisen_parameter": 2.1, "slope_cm-1_per_GPa": 3.6, "kinetic_energy_and_motion": "Te 55%, La 45%"}, {"frequency_cm-1": 110, "symmetry": "B3g", "allowed_in": "Raman", "gruneisen_parameter": 1.7, "slope_cm-1_per_GPa": 2.9, "kinetic_energy_and_motion": "Te 96%"}, {"frequency_cm-1": 110, "symmetry": "Au", "allowed_in": "neither Raman nor infrared", "gruneisen_parameter": 2.1, "slope_cm-1_per_GPa": 3.6, "kinetic_energy_and_motion": "La 63%, As 21%, Te 16%"}, {"frequency_cm-1": 116, "symmetry": "B1u", "allowed_in": "infrared", "gruneisen_parameter": 1.4, "slope_cm-1_per_GPa": 2.5, "kinetic_energy_and_motion": "Te 72%, As 18%"}, {"frequency_cm-1": 123, "symmetry": "Ag", "allowed_in": "Raman", "gruneisen_parameter": 1.8, "slope_cm-1_per_GPa": 3.6, "kinetic_energy_and_motion": "La 64%, Te 33%"}, {"frequency_cm-1": 135, "symmetry": "B1g", "allowed_in": "Raman", "gruneisen_parameter": 1.8, "slope_cm-1_per_GPa": 3.7, "kinetic_energy_and_motion": "Te 46%, La 39%, As 15%"}, {"frequency_cm-1": 136, "symmetry": "B2u", "allowed_in": "infrared", "gruneisen_parameter": 1.9, "slope_cm-1_per_GPa": 4.0, "kinetic_energy_and_motion": "La 53%, Te 46%"}, {"frequency_cm-1": 138, "symmetry": "B2g", "allowed_in": "Raman", "gruneisen_parameter": 1.5, "slope_cm-1_per_GPa": 3.3, "kinetic_energy_and_motion": "La 75%"}, {"frequency_cm-1": 138, "symmetry": "B3u", "allowed_in": "infrared", "gruneisen_parameter": 2.1, "slope_cm-1_per_GPa": 4.7, "kinetic_energy_and_motion": "La 61%, Te 38%"}, {"frequency_cm-1": 142, "symmetry": "B2g", "allowed_in": "Raman", "gruneisen_parameter": 1.3, "slope_cm-1_per_GPa": 2.8, "kinetic_energy_and_motion": "La 54%, Te 37%"}, {"frequency_cm-1": 143, "symmetry": "Ag", "allowed_in": "Raman", "gruneisen_parameter": 2.2, "slope_cm-1_per_GPa": 4.9, "kinetic_energy_and_motion": "Te 53%, La 41%"}, {"frequency_cm-1": 143, "symmetry": "B1u", "allowed_in": "infrared", "gruneisen_parameter": 2.2, "slope_cm-1_per_GPa": 4.9, "kinetic_energy_and_motion": "La 65%, Te 33%"}, {"frequency_cm-1": 150, "symmetry": "B1g", "allowed_in": "Raman", "gruneisen_parameter": 1.9, "slope_cm-1_per_GPa": 4.4, "kinetic_energy_and_motion": "As 85%; stretches As–As"}, {"frequency_cm-1": 151, "symmetry": "B3g", "allowed_in": "Raman", "gruneisen_parameter": 1.8, "slope_cm-1_per_GPa": 4.2, "kinetic_energy_and_motion": "As 96%; stretches As–As"}, {"frequency_cm-1": 162, "symmetry": "B1u", "allowed_in": "infrared", "gruneisen_parameter": 1.8, "slope_cm-1_per_GPa": 4.7, "kinetic_energy_and_motion": "La 51%, As 47%"}, {"frequency_cm-1": 164, "symmetry": "B3u", "allowed_in": "infrared", "gruneisen_parameter": 1.4, "slope_cm-1_per_GPa": 3.6, "kinetic_energy_and_motion": "As 60%, La 37%"}, {"frequency_cm-1": 175, "symmetry": "Ag", "allowed_in": "Raman", "gruneisen_parameter": 1.18, "slope_cm-1_per_GPa": 3.2, "kinetic_energy_and_motion": "As 90%"}, {"frequency_cm-1": 178, "symmetry": "B2g", "allowed_in": "Raman", "gruneisen_parameter": 0.99, "slope_cm-1_per_GPa": 2.8, "kinetic_energy_and_motion": "As 82%, La 18%"}, {"frequency_cm-1": 215, "symmetry": "B2g", "allowed_in": "Raman", "gruneisen_parameter": 0.66, "slope_cm-1_per_GPa": 2.2, "kinetic_energy_and_motion": "As 98%; stretches As–As"}, {"frequency_cm-1": 218, "symmetry": "Ag", "allowed_in": "Raman", "gruneisen_parameter": 0.71, "slope_cm-1_per_GPa": 2.4, "kinetic_energy_and_motion": "As 96%; stretches As–As"}], "bulk_modulus_GPa": 64, "percent_change_of_axes_for_1_percent_of_volume": {"a": 0.31, "b": 0.31, "c": 0.38}}, "structure": {"cell": {"a": 7.902, "b": 4.179, "c": 10.343}, "sites": [["La", "4c", 0.2233, 0.25, 0.1559], ["As", "4c", 0.0879, 0.25, 0.4615], ["Te", "4c", 0.0919, 0.25, 0.8491]], "relaxed_in": "r²SCAN+rVV10", "starting_structure": "a measured one from the Crystallography Open Database"}, "ground_state": {"method": "r²SCAN+rVV10", "program": "dft", "energy_above_hull_meV_per_atom": 0, "magnetic_order": "none"}, "notes_on_the_results": {"notes": ["A separate calculation of its harmonic spectrum, by frozen waves, found no imaginary mode at its own wavevectors.", "The remaining notes are on the crystal's structure and ground state.", "In r²SCAN+rVV10, a gap as narrow as this crystal's is often half the real one, or less."]}, "run_times": {"this_property": ["r²SCAN+rVV10 relaxation in a fixed cell, 6 runs (12 atoms, 120 k-points): from 15 s (4 steps) to 28 s (1 step) on 16 vCPUs, summing to 1.9 min.", "r²SCAN+rVV10 finite-difference Γ-point phonons with their ground state, 4 runs (12 atoms): from 2.9 min (120 k-points) to 11 min (420 k-points) on 16 vCPUs (Intel Xeon), summing to 31 min.", "Together these used 8.7 vCPU-hours."]}}